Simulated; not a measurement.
{"formula": "Ca3Au7Si4", "space_group": "C2/m", "property": "plasma frequency and Fermi velocity", "method": {"name": "r²SCAN", "program": "The DFT code and BoltzTraP2 26.3.1", "known_error": "In our tests on 28 metals, its plasma frequencies missed the measured ones by 13% in the median and were mostly too high, most of all in the magnets Fe and FeSn, at 1.7 and 2.6 times the measured."}, "notes": ["BoltzTraP2 interpolated the bands from 1566 irreducible k-points. The sums over the Fermi surface are at 300 K, without spin–orbit coupling. The plasma frequency is Drude's, unscreened. All electrons are taken to have one mean free path λ, which isn't calculated. Correlations that make electrons heavier are left out."], "caution": "The crystal's structure or ground state is in some doubt; see the notes after the results.", "structure": {"cell": {"a": 16, "b": 4.306, "c": 9.52, "beta": 125.3}, "sites": [["Ca", "2a", 0, 0, 0], ["Ca", "4i", 0.3243, 0, 0.3321], ["Au", "2c", 0, 0, 0.5], ["Au", "4i", 0.1498, 0, 0.3962], ["Au", "4i", 0.3026, 0, 0.9476], ["Au", "4i", 0.4996, 0, 0.7482], ["Si", "4i", 0.1119, 0, 0.8238], ["Si", "4i", 0.3236, 0, 0.7027]], "relaxed_in": "r²SCAN", "starting_structure": "a calculated one from the Alexandria database"}, "values": {"plasma_frequency_eV": 3.83, "rms_fermi_velocity_1e5_m_per_s": 5.93, "resistivity_times_mean_free_path_1e-16_ohm_m2": 20.9, "lowest_plasma_frequency_eV": 2.73, "highest_plasma_frequency_eV": 5.01, "resistivity_times_mean_free_path_along_best_axis_1e-16_ohm_m2": 11.8, "resistivity_times_mean_free_path_along_worst_axis_1e-16_ohm_m2": 40.4}, "ground_state": {"method": "r²SCAN", "program": "dft", "energy_above_hull_meV_per_atom": 41, "magnetic_order": "none"}, "notes_on_the_results": {"notes": ["The plasma frequency is 5.01 eV along b, 3.38 at 9° from a and 2.73 at 9° from the normal to the ab plane, with a root mean square of 3.83. On their own k-mesh, these sums have 0.30 states per eV and atom at the Fermi level.", "The resistivity times λ is 11.8 × 10⁻¹⁶ Ω m² along b, 29.9 at 14° from a and 40.4 at 14° from the normal to the ab plane, with a harmonic mean of 20.9.", "The remaining notes are on the crystal's structure and ground state.", "Another structure of this formula, one built by analogy with a form of Ca₃Au₇Ge₄, in space group Imm2, lies 10 meV per atom below the crystal."]}, "run_times": {"this_property": ["r²SCAN single point with band energies, 8 runs (14 atoms, 160 k-points): from 25 s (bands at 221 k-points) to 61 s (bands at 320 k-points) on 16 vCPUs (Intel Xeon), summing to 5.1 min.", "BoltzTraP2, band interpolation and Boltzmann transport, 4 runs (14 atoms, 6 bands): from 4 s (85 irreducible k-points) to 14 s (1,566 irreducible k-points) on 4 vCPUs (AMD EPYC), summing to 31 s.", "Together these used 83 vCPU-minutes."]}}